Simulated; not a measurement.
{"formula": "Cd4GeS6", "space_group": "Cc", "property": "orbital make-up of the electronic states", "method": {"name": "r²SCAN, with Löwdin's projections of the states", "program": "our DFT code", "known_error": "In our tests on 61 crystals, our DFT code and VASP agreed within 0.05 eV on a centre and 1 point on a share nine times in ten, but another choice of orbitals often changes a share by 10 to 60% of itself, and typically moves a centre by 0.1 eV, or by 0.3 for an early metal's d and 0.7 for a metal's p."}, "notes": ["Our DFT code projects the states on free atoms' orbitals, made orthogonal by Löwdin's method, and our own script averages over energy, so counts and shares are approximate.", "A shell's centre is the mean energy of the middle 80% of its filled states, over all its element's atoms, and its marks are the means around their 10% and 90% points. Its count includes its share of the bonds, so a formally empty shell has one too.", "In our tests against measurement (in arXiv:1505.05245 and arXiv:2007.11150), r²SCAN put the d states of Zn and Cd 1.6 to 3.2 eV too high.", "Energies are from the valence-band top, and states are counted down to −17 eV. A shell may have gaps between its marks, so its centre is a mean and needn't be a level. Weight in a distant band can pull a mark far out, and the centre too.", "The shares of the highest filled and the lowest empty state are means over any states that are degenerate with them. Those within 0.3 eV can differ, since a flatter band nearby can outweigh that state.", "The remaining notes are on the crystal's structure and ground state.", "The gap in r²SCAN is typically 20 to 30% too narrow, by our tests."], "caution": "Some of these results are doubtful; see the notes after them.", "values": {"filled_shells": {"Cd 4d": {"electrons_per_atom": 10.0, "centre_eV": -7.53, "lower_mark_eV": -7.8, "upper_mark_eV": -7.0}, "Ge 4s": {"electrons_per_atom": 1.2, "centre_eV": -10.0, "lower_mark_eV": -13.8, "upper_mark_eV": -6.3}, "Ge 4p": {"electrons_per_atom": 2.2, "centre_eV": null, "lower_mark_eV": null, "upper_mark_eV": -2.4}, "S 3p": {"electrons_per_atom": 5.0, "centre_eV": -1.94, "lower_mark_eV": -5.0, "upper_mark_eV": -0.5}}, "shares_within_0.3_eV_of_the_valence_band_top_percent": {"S 3p": 94, "Cd 4d": 3, "the rest": 2}, "shares_within_0.3_eV_of_the_conduction_band_bottom_percent": {"S 3p": 16, "Ge 4s": 2, "the rest": 82}, "shares_of_the_highest_filled_state_percent": {"S 3p": 96, "Cd 4d": 2, "the rest": 2}, "shares_of_the_lowest_empty_state_percent": {"S 3p": 10, "Ge 4s": 1, "the rest": 89}}, "structure": {"cell": {"a": 12.467, "b": 7.164, "c": 12.503, "beta": 110.17}, "sites": [["Cd", "4a", 0, 0.0803, 0], ["Cd", "4a", 0.1339, 0.3005, 0.3445], ["Cd", "4a", 0.3177, 0.3871, 0.6916], ["Cd", "4a", 0.3448, 0.1065, 0.0029], ["Ge", "4a", 0.068, 0.229, 0.7542], ["S", "4a", 0.1139, 0.4796, 0.6752], ["S", "4a", 0.1413, 0.0199, 0.2041], ["S", "4a", 0.1431, 0.273, 0.9399], ["S", "4a", 0.3228, 0.2454, 0.5067], ["S", "4a", 0.381, 0.2635, 0.1994], ["S", "4a", 0.4497, 0.2754, 0.8858]], "relaxed_in": "r²SCAN", "starting_structure": "a measured one from the Crystallography Open Database"}, "ground_state": {"method": "r²SCAN", "program": "our DFT code", "energy_above_hull_meV_per_atom": 1, "magnetic_order": "none"}, "notes_on_the_results": {"notes": ["Part of Ge 4p lies far down, among the s bands, which pull its lower mark down to −12.3 eV, and can pull its centre too, which comes out at −6.31 eV, so neither is given as a value.", "The rest of the states lies in shells that aren't named, such as most elements' outer s, or in no orbital, as between the atoms. At the conduction-band bottom it is so large that the named shells are a poor description. Most metals' empty p shells aren't projected on, so their neighbours' counts and shares take in part of that weight."]}, "run_times": {"this_property": ["Our DFT code, r²SCAN single point with density of states (22 atoms, 5×5×5 k-mesh, 10×10×10 k-mesh for the density of states): 4.8 min on 16 vCPUs (AMD EPYC)."]}}